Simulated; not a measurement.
{"formula": "Y3AuGa12", "space_group": "P4/mmm", "property": "plasma frequency and Fermi velocity", "method": {"name": "r²SCAN", "program": "The DFT code and BoltzTraP2 26.3.1", "known_error": "In our tests on 28 metals, its plasma frequencies missed the measured ones by 13% in the median and were mostly too high, most of all in the magnets Fe and FeSn, at 1.7 and 2.6 times the measured."}, "notes": ["BoltzTraP2 interpolated the bands from 3036 irreducible k-points. The sums over the Fermi surface are at 300 K, without spin–orbit coupling. The plasma frequency is Drude's, unscreened. All electrons are taken to have one mean free path λ, which isn't calculated. Correlations that make electrons heavier are left out."], "values": {"plasma_frequency_eV": 4.84, "rms_fermi_velocity_1e5_m_per_s": 7.26, "resistivity_times_mean_free_path_1e-16_ohm_m2": 16.3, "lowest_plasma_frequency_eV": 3.42, "highest_plasma_frequency_eV": 5.41, "resistivity_times_mean_free_path_along_best_axis_1e-16_ohm_m2": 13.5, "resistivity_times_mean_free_path_along_worst_axis_1e-16_ohm_m2": 28.2}, "structure": {"cell": {"a": 4.181, "c": 17.258}, "sites": [["Y", "1a", 0, 0, 0], ["Y", "2g", 0, 0, 0.2579], ["Au", "1b", 0, 0, 0.5], ["Ga", "1c", 0.5, 0.5, 0], ["Ga", "1d", 0.5, 0.5, 0.5], ["Ga", "2h", 0.5, 0.5, 0.234], ["Ga", "4i", 0, 0.5, 0.1273], ["Ga", "4i", 0, 0.5, 0.3889]], "relaxed_in": "r²SCAN", "starting_structure": "a calculated one from the Alexandria database"}, "ground_state": {"method": "r²SCAN", "program": "dft", "energy_above_hull_meV_per_atom": 116, "magnetic_order": "none"}, "notes_on_the_results": {"notes": ["The plasma frequency is 5.41 eV in the ab plane and 3.42 along c, with a root mean square of 4.84. On their own k-mesh, these sums have 0.32 states per eV and atom at the Fermi level.", "The resistivity times λ is 13.5 × 10⁻¹⁶ Ω m² in the ab plane and 28.2 along c, with a harmonic mean of 16.3."]}, "run_times": {"this_property": ["r²SCAN single point with band energies, 12 runs (16 atoms, 196 k-points): from 9 s (bands at 84 k-points) to 79 s (bands at 1,156 k-points) on 16 vCPUs, summing to 6.5 min.", "BoltzTraP2, band interpolation and Boltzmann transport, 6 runs (16 atoms): from 5 s (7 bands, 40 irreducible k-points) to 61 s (8 bands, 3,036 irreducible k-points) on 4 vCPUs (Intel Xeon), summing to 97 s.", "Together these used 1.8 vCPU-hours."]}}